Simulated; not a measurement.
{"formula": "BaCa2F8", "space_group": "C2/m", "property": "phonon spectrum", "method": {"name": "harmonic phonons by finite displacements in r²SCAN", "program": "Our DFT code for the forces and phonopy 4.13 for the interpolation, with our own scripts for the force constants and sums", "known_error": "In our tests of r²SCAN, 11 of 136 crystals with a measured structure had an imaginary mode, and in 7 crystals whose lowest mode was at 20i to 73i cm⁻¹, VASP's lay within 9 cm⁻¹ of it."}, "notes": ["The force constants are from frozen waves at 6 distinct wavevectors, on a superlattice that is at least 8 Å across.", "The LO–TO splitting is from Born charges and ε∞ found by perturbation theory in our DFT code with r²SCAN.", "The zone's boundary is listed only where a wave doubles the cell.", "The dispersion's lines are in the reciprocal axes of the conventional cell, and run from Γ up to the wave that doubles the primitive cell. A point with * is interpolated, which is least sure for the lowest branches, and can make a real mode imaginary. At ζ = 0 the longitudinal modes have their shift for that direction. On a superlattice under 10 Å across, a low mode with * can be off by half or more, as one was in our test of HfVGe.", "A negative frequency is an imaginary one.", "Wavevectors q are in the reciprocal axes of the conventional cell. After ≡ comes the shortest equivalent one.", "The remaining notes are on the crystal's structure and ground state.", "The gap of a halide in r²SCAN is typically 25 to 35% too narrow, by our tests."], "caution": "Some of these results are doubtful; see the notes after them.", "values": {"has_imaginary_modes": true, "most_imaginary_frequency_cm-1": -122, "most_imaginary_at": "q = (1, 0, 0) ≡ (0, 1, 0)", "highest_frequency_cm-1": 630, "optical_frequencies_at_gamma_cm-1": [-86, 39, 68, 87, 92, 105, 107, 126, 144, 147, 154, 155, 168, 174, 209, 220, 228, 234, 240, 247, 269, 273, 315, 318, 335, 342, 364, 455, 455, 612], "frequencies_at_zone_boundary_cm-1": {"q = (1, 0, 0) ≡ (0, 1, 0)": [-122, -34, 46, 47, 56, 86, 90, 96, 100, 122, 133, 139, 143, 157, 176, 180, 181, 201, 209, 225, 228, 232, 252, 286, 290, 312, 334, 352, 355, 428, 455, 455, 617], "q = (0, 0, 1/2)": [-93, -33, 50, 69, 78, 79, 97, 99, 103, 122, 132, 140, 179, 186, 189, 208, 212, 214, 221, 228, 230, 257, 272, 290, 315, 320, 326, 328, 340, 364, 457, 470, 630], "q = (1/2, 1/2, 1/2)": [-81, 33, 64, 64, 68, 85, 94, 100, 126, 147, 148, 154, 156, 180, 184, 194, 208, 215, 224, 232, 235, 239, 266, 290, 298, 317, 336, 347, 350, 359, 463, 465, 628], "q = (1/2, 1/2, 0)": [-80, 14, 43, 67, 69, 82, 91, 93, 106, 122, 129, 143, 153, 164, 170, 191, 193, 200, 202, 216, 224, 231, 250, 274, 294, 307, 325, 328, 382, 408, 455, 455, 610], "q = (1, 0, 1/2) ≡ (0, 1, 1/2)": [-38, -19, 50, 56, 63, 78, 87, 89, 106, 131, 140, 160, 166, 178, 180, 183, 194, 213, 230, 232, 246, 255, 284, 296, 309, 324, 328, 344, 350, 355, 458, 467, 622]}, "dispersion_cm-1": {"(ζ, 0, 0)": {"ζ = 0": [-86, 0, 0, 0, 39, 69, 92, 99, 106, 126, 131, 147, 149, 154, 155, 168, 174, 209, 220, 228, 234, 240, 247, 273, 276, 315, 335, 342, 364, 421, 455, 455, 612], "ζ = 1/2*": [-81, -16, 42, 72, 72, 81, 82, 95, 106, 125, 133, 150, 154, 157, 171, 188, 195, 196, 203, 215, 230, 230, 244, 270, 292, 302, 326, 346, 367, 415, 455, 455, 610], "ζ = 1": [-122, -34, 46, 47, 56, 86, 90, 96, 100, 122, 133, 139, 143, 157, 176, 180, 181, 201, 209, 225, 228, 232, 252, 286, 290, 312, 334, 352, 355, 428, 455, 455, 617]}, "(0, ζ, 0)": {"ζ = 0": [-86, 0, 0, 0, 41, 68, 87, 92, 105, 107, 126, 144, 154, 155, 168, 171, 174, 209, 221, 228, 234, 240, 247, 269, 315, 318, 335, 336, 364, 418, 455, 455, 612], "ζ = 1/2*": [-108, 13, 21, 49, 65, 66, 85, 99, 103, 106, 129, 143, 143, 150, 172, 177, 185, 207, 219, 221, 231, 235, 244, 283, 302, 314, 341, 344, 355, 424, 455, 455, 614], "ζ = 1": [-122, -34, 46, 47, 56, 86, 90, 96, 100, 122, 133, 139, 143, 157, 176, 180, 181, 201, 209, 225, 228, 232, 252, 286, 290, 312, 334, 352, 355, 428, 455, 455, 617]}, "(0, 0, ζ)": {"ζ = 0": [-86, 0, 0, 0, 39, 81, 92, 95, 105, 112, 126, 146, 147, 154, 155, 168, 174, 220, 228, 234, 240, 247, 257, 273, 279, 315, 319, 335, 342, 364, 455, 518, 612], "ζ = 1/4*": [-82, -27, 38, 55, 75, 84, 94, 97, 98, 136, 136, 143, 159, 174, 184, 186, 190, 209, 222, 229, 240, 242, 272, 279, 294, 318, 319, 332, 333, 356, 460, 499, 622], "ζ = 1/2": [-93, -33, 50, 69, 78, 79, 97, 99, 103, 122, 132, 140, 179, 186, 189, 208, 212, 214, 221, 228, 230, 257, 272, 290, 315, 320, 326, 328, 340, 364, 457, 470, 630]}}, "density_of_states": {"bin_width_cm-1": 40, "percent_of_modes": [2, 9, 11, 12, 11, 14, 7, 8, 8, 3, 1, 5, 1, 0, 0, 3], "percent_imaginary": 5.2}, "mean_frequency_cm-1": null, "zero_point_energy_meV_per_atom": null, "vibrational_entropy_J_per_K_mol_atoms": null, "isochoric_heat_capacity_J_per_K_mol_atoms": null}, "structure": {"cell": {"a": 6.823, "b": 11.217, "c": 4.233, "beta": 90.22}, "sites": [["Ba", "2a", 0, 0, 0], ["Ca", "4h", 0, 0.2863, 0.5], ["F", "4g", 0, 0.2399, 0], ["F", "4i", 0.4325, 0, 0.8631], ["F", "8j", 0.2071, 0.1208, 0.4954]], "relaxed_in": "r²SCAN", "starting_structure": "a calculated one from the Alexandria database"}, "ground_state": {"method": "r²SCAN", "program": "our DFT code", "energy_above_hull_meV_per_atom": 87, "magnetic_order": "none"}, "notes_on_the_results": {"notes": ["There are imaginary modes at 6 of the 6 wavevectors that were calculated. The lowest calculated mode is 122i cm⁻¹ at the zone-boundary point q = (1, 0, 0) ≡ (0, 1, 0). It has 89% of its kinetic energy on F and 11% on Ca. F moves furthest. So the crystal would distort at 0 K, unless zero-point motion prevents it. Heat can make such a structure stable, which harmonic phonons can't show.", "The optical frequencies at Γ are without the shift of the longitudinal modes, which takes none above the highest.", "The sums over the modes don't count as values, since they need every mode to be real. With every imaginary mode, which is 5.2% of all, taken as a real one of the same size, the sums over the zone give a mean frequency of 219 cm⁻¹, a zero-point energy of 40.7 meV per atom, and at 298 K an entropy of 30.5 and a heat capacity of 22.2 J/(K·mol of atoms). The lowest gap in the spectrum runs from 428 to 455 cm⁻¹."]}, "run_times": {"this_property": ["Our DFT code, r²SCAN single point (11 atoms, 192 k-points): 15 s on 4 vCPUs (AMD EPYC).", "Our DFT code, r²SCAN single point, 89 runs: from 6 s (11 atoms, 192 k-points) to 21 s (22 atoms, 96 k-points) on 16 vCPUs (AMD EPYC), summing to 22 min.", "Our DFT code, r²SCAN DFPT permittivity and Born charges with their ground state (11 atoms, 144 k-points, further k-points of its own for the field's response): 19 s on 16 vCPUs (AMD EPYC).", "phonopy, phonon spectrum and thermal properties from given force constants (11 atoms): 3 s on 4 vCPUs (AMD EPYC).", "phonopy, phonon density of states from given force constants (11 atoms): 2 s on 4 vCPUs (AMD EPYC).", "phonopy, phonon dispersion from given force constants (11 atoms): 2 s on 4 vCPUs (AMD EPYC).", "Together these used 5.9 vCPU-hours."]}}